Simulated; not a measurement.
{"formula": "CaNi", "space_group": "Pnma", "property": "plasma frequency and Fermi velocity", "method": {"name": "r²SCAN", "program": "The DFT code and BoltzTraP2 26.3.1", "known_error": "In our tests on 28 metals, its plasma frequencies missed the measured ones by 13% in the median and were mostly too high, most of all in the magnets Fe and FeSn, at 1.7 and 2.6 times the measured."}, "notes": ["BoltzTraP2 interpolated the bands from 210 irreducible k-points. The sums over the Fermi surface are at 300 K, without spin–orbit coupling. The plasma frequency is Drude's, unscreened. All electrons are taken to have one mean free path λ, which isn't calculated. Correlations that make electrons heavier are left out."], "values": {"plasma_frequency_eV": 2.85, "rms_fermi_velocity_1e5_m_per_s": 4.28, "resistivity_times_mean_free_path_1e-16_ohm_m2": 27.2, "lowest_plasma_frequency_eV": 2.46, "highest_plasma_frequency_eV": 3.36, "resistivity_times_mean_free_path_along_best_axis_1e-16_ohm_m2": 17.6, "resistivity_times_mean_free_path_along_worst_axis_1e-16_ohm_m2": 45.7}, "structure": {"cell": {"a": 7.799, "b": 4.061, "c": 5.522}, "sites": [["Ca", "4c", 0.1789, 0.25, 0.1078], ["Ni", "4c", 0.0214, 0.25, 0.5776]], "relaxed_in": "r²SCAN", "starting_structure": "a calculated one from the Alexandria database"}, "ground_state": {"method": "r²SCAN", "program": "dft", "energy_above_hull_meV_per_atom": 44, "magnetic_order": "none"}, "notes_on_the_results": {"notes": ["The plasma frequency is 3.36 eV along b, 2.64 along c and 2.46 along a, with a root mean square of 2.85. On their own k-mesh, these sums have 0.37 states per eV and atom at the Fermi level.", "The resistivity times λ is 17.6 × 10⁻¹⁶ Ω m² along b, 31.8 along c and 45.7 along a, with a harmonic mean of 27.2.", "The remaining notes are on the crystal's structure and ground state.", "The crystal lies 44 meV per atom above another structure of this formula, one from Alexandria in space group R-3m."]}, "run_times": {"this_property": ["r²SCAN single point with band energies (8 atoms, 240 k-points, bands at 84 k-points): 27 s on 4 vCPUs (Intel Xeon).", "r²SCAN single point with band energies, 2 runs (8 atoms, 240 k-points): 14 s (bands at 210 k-points) and 17 s (bands at 320 k-points) on 16 vCPUs.", "BoltzTraP2, band interpolation and Boltzmann transport, 2 runs (8 atoms, 7 bands): 3 s (210 irreducible k-points) and 5 s (84 irreducible k-points) on 4 vCPUs (Intel Xeon).", "Together these used 11 vCPU-minutes."]}}